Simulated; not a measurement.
{"formula": "PbCo(SeO3)2", "space_group": "Pna2_1", "property": "effective masses", "method": {"name": "r²SCAN+U without spin–orbit coupling or phonons, as the bare bands' conductivity masses, averaged over each edge's carriers at 300 K", "program": "The DFT code and BoltzTraP2 26.3.1"}, "notes": ["A carrier's mass is the harmonic mean over directions.", "The distance to the next band is the least at one k-point, among the states within 0.1 eV of the edge.", "Spin–orbit coupling on its heavy atoms can change the masses markedly.", "The moments are held in their order, which a real crystal may have lost at 300 K. Another order, even of nearly the same energy, can halve or double a heavy mass.", "These masses can depend strongly on the U, and with the same U two codes differed by a quarter in one of our tests. Real carriers in such a crystal may hop as small polarons, which are left out.", "Coordinates of k are in the reciprocal axes of the conventional cell.", "The remaining notes are on the crystal's structure and ground state.", "In our tests on oxides, the gap in r²SCAN with a U missed measured ones by 0.5 eV on average, and was about as often too wide as too narrow.", "With spin–orbit coupling a gap in r²SCAN+U is usually too narrow, so it needn't be nearer the real one than the gap without.", "r²SCAN+U can choose the wrong magnetic order, or give one to a crystal that really has none.", "With a U, an order of the d orbitals can distort a crystal far more than it really does."], "caution": "Some of these results are doubtful; see the notes after them.", "values": {"electron_mass_mₑ": 4.1, "electron_masses_by_direction_mₑ": {"along c": 2.3, "along b": 4.0, "along a": 20}, "electron_density_of_states_mass_mₑ": 4.1, "effective_density_of_conduction_states_at_300_K_per_cm3": 2.1e+20, "conduction_bottom_at": "zone-boundary point k = (0.5, 0, 0)", "distance_to_the_next_conduction_band_of_its_spin_eV": 0.01, "hole_mass_mₑ": 4.3, "hole_masses_by_direction_mₑ": {"along b": 2.5, "along c": 6.0, "along a": 8.2}, "hole_density_of_states_mass_mₑ": 3.5, "effective_density_of_valence_states_at_300_K_per_cm3": 1.7e+20, "valence_top_at": "Γ", "distance_to_the_next_valence_band_of_its_spin_eV": 0.1}, "structure": {"cell": {"a": 12.831, "b": 7.97, "c": 5.488}, "sites": [["Pb", "4a", 0.122, 0.0035, 0], ["Co", "4a", 0.0964, 0.6965, 0.4948], ["Se", "4a", 0.0728, 0.2957, 0.4953], ["Se", "4a", 0.2092, 0.4918, 0.9939], ["O", "4a", 0.0106, 0.193, 0.7334], ["O", "4a", 0.0118, 0.1949, 0.2535], ["O", "4a", 0.0128, 0.481, 0.4954], ["O", "4a", 0.1604, 0.9383, 0.4903], ["O", "4a", 0.2114, 0.6247, 0.2367], ["O", "4a", 0.2108, 0.625, 0.7502]], "relaxed_in": "r²SCAN+U (U = 2.3 eV on Co)", "starting_structure": "a measured one from the Crystallography Open Database"}, "ground_state": {"method": "r²SCAN+U", "program": "dft", "energy_above_hull_meV_per_atom": 0, "magnetic_order": "antiferromagnetic"}, "notes_on_the_results": {"notes": ["The remaining notes are on the crystal's structure and ground state.", "The crystal's relaxation began in space group Pnma with 40 atoms in the primitive cell, and didn't keep that symmetry.", "The ground state's band edges weren't searched for again with spin–orbit coupling, so its gap with that may be too wide."], "on_the_method": {"known_error": "We have no test on magnets or on bands as narrow as its electrons' and holes', whose masses depend strongly on the functional and the U, and whose real carriers often hop as small polarons."}}, "run_times": {"this_property": ["r²SCAN+U single point with band energies, 8 runs (40 atoms, 105 k-points, spin-polarised): from 1.8 min (bands at 1 k-point) to 6.3 min (bands at 217 k-points) on 16 vCPUs (AMD EPYC), summing to 33 min.", "BoltzTraP2, band interpolation and Boltzmann transport (40 atoms, 24 bands, 392 irreducible k-points): 7 s on 4 vCPUs (AMD EPYC).", "Together these used 8.7 vCPU-hours."]}}